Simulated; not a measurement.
{"formula": "FrAm(SeO4)2", "space_group": "P-1", "property": "band gap", "method": {"name": "HSE06, without phonons or spin–orbit coupling", "program": "our DFT code", "known_error": "We have no test on such magnets, and in our tests on four magnetic dioxides of actinides HSE06 missed the measured gap by 0.3 eV on average."}, "notes": ["With americium this gap may depend on the code: in our one test, of its diiodide, VASP's was 0.4 eV narrower than our DFT code's.", "HSE06 with spin–orbit coupling isn't set up here for magnets.", "Spin–orbit coupling, which is left out, splits a partly filled f shell, and may change this gap markedly.", "Coordinates of k are in the reciprocal axes of the conventional cell.", "The remaining notes are on the crystal's structure and ground state.", "Nearly all the compounds of Am and Fr from which the hull is built are copies of like elements' compounds, so a missing competing phase is likelier than usual.", "A partly filled 5f shell has several states in r²SCAN, and a calculation can end in one that is up to 0.1 eV per atom above the lowest, with another gap and another ranking of the magnetic orders. An order of the 5f electrons can distort a crystal far more here than it really does: in our tests it strained a cubic one by 3.5%. In our tests against measurement, r²SCAN bound trivalent americium too weakly, by about 0.8 eV for each Am atom, and tetravalent by 0.4. So it can make americium divalent where it really isn't.", "The ground state's moments on americium are the spins alone, without the orbital moments that spin–orbit coupling brings. In trivalent americium, the usual kind, the orbital moment cancels the spin, so americium may really have no moment.", "r²SCAN puts the filled 5f levels of americium too high and the empty ones too low, so the real gap may be much wider than r²SCAN's, as it was by 1.5 to 2 eV in our tests of three dioxides.", "The ground state's two gaps alone don't show whether spin–orbit coupling has inverted the bands.", "r²SCAN can choose the wrong magnetic order, or give one to a crystal that really has none."], "caution": "The crystal's structure or ground state is in some doubt; see the notes after the results.", "values": {"band_gap_eV": 3.42, "gap_type": "direct", "valence_top_at": "zone-boundary point k = (0.5, 0, −0.5)", "conduction_bottom_at": "zone-boundary point k = (0.5, 0, −0.5)", "least_direct_gap_eV": 3.42, "band_gap_with_spin_orbit_eV": null}, "structure": {"cell": {"a": 5.425, "b": 5.494, "c": 9.282, "alpha": 90.13, "beta": 90.35, "gamma": 118.06}, "sites": [["Fr", "1a", 0, 0, 0], ["Am", "1b", 0, 0, 0.5], ["Se", "2i", 0.3449, 0.6618, 0.2814], ["O", "2i", 0.0991, 0.3659, 0.3445], ["O", "2i", 0.2986, 0.9158, 0.3494], ["O", "2i", 0.3343, 0.6625, 0.1072], ["O", "2i", 0.3477, 0.2959, 0.6612]], "relaxed_in": "r²SCAN", "starting_structure": "a guess, made by putting other elements into another crystal's structure, with its cell estimated from like compounds, by learned potentials and a fit to DFT's volumes"}, "ground_state": {"method": "r²SCAN", "program": "our DFT code", "energy_above_hull_meV_per_atom": 0, "band_gap_eV": 0.72, "band_gap_with_spin_orbit_eV": 0.5, "magnetic_order": "ferromagnetic", "kind_of_order_is_decided_in_this_method": false}, "notes_on_the_results": {"notes": ["Both edges belong to the majority spin.", "The remaining notes are on the crystal's structure and ground state.", "The crystal's relaxation began in space group P-3 with 12 atoms in the primitive cell, and didn't keep that symmetry.", "The magnetic order is undecided, since the lowest states are too close to rank with confidence."]}, "run_times": {"this_property": ["Our DFT code, HSE06 single point with band energies, 2 runs (12 atoms, 32 k-points, bands at 5 k-points, spin-polarised): 5.2 to 14 min each on 32 vCPUs (Intel Xeon).", "Our DFT code, PBEsol+U single point, 2 runs (12 atoms, 12 k-points, spin-polarised): 17 to 35 s each on 4 vCPUs (Intel Xeon).", "Our DFT code, PBEsol+U search for the lowest filling of the orbitals (12 atoms, 12 k-points, spin-polarised, light settings): 46 s on 4 vCPUs (Intel Xeon).", "Together these used 11 vCPU-hours."]}}